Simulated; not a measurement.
{"formula": "NiCu2Zn9", "space_group": "P-1", "property": "relaxed structure and formation energy", "method": {"name": "r²SCAN", "program": "dft", "known_error": "On alloys and other crystals with few anions or none in our tests, it missed measured formation enthalpies by 0.05 eV per atom and volumes by 1.5% on average. Its competing phases and elements may have used any of our builds. Put on one zero, their energies agreed within 0.13 meV per atom in nine of ten, but about one magnetic run in fifty ended in another state."}, "notes": ["A learned potential took the relaxation's first steps, and DFT finished it. No distortion of lower symmetry was looked for, except any that an order of spins or orbitals brings, so the crystal may be unstable against one.", "The hull is built from a list of measured and predicted phases of these elements, in the same method. Most of those were relaxed by a learned potential and then loosely by DFT, which in a few left the potential's cell as it was.", "In our tests the cohesive energies of 22 transition metals missed by 0.4 eV per atom on average, and a compound carries its elements' errors in proportion.", "The states at the Fermi level are averaged over about 0.1 eV.", "A label such as Zn1 counts that element's sites, in the structure's order.", "The formation energy is relative to ferromagnetic fcc Ni, fcc Cu and hcp Zn.", "Our list of phases has no other structure of this formula, so none was compared."], "caution": "Some of these results are doubtful; see the notes after them.", "structure": {"cell": {"a": 4.593, "b": 4.577, "c": 7.806, "alpha": 73.77, "beta": 94.83, "gamma": 99.27}, "sites": [["Ni", "1a", 0, 0, 0], ["Cu", "2i", 0.2518, 0.9161, 0.5838], ["Zn", "1h", 0.5, 0.5, 0.5], ["Zn", "2i", -0.0011, 0.6735, 0.3322], ["Zn", "2i", 0.2454, 0.2381, 0.2532], ["Zn", "2i", 0.2415, 0.5823, 0.9171], ["Zn", "2i", 0.4952, 0.1598, 0.8369]], "relaxed_in": "r²SCAN", "before_relaxation": {"source": "a calculated one from the Alexandria database", "space_group": "P-1", "cell": {"a": 4.718, "b": 5.799, "c": 6.118, "alpha": 84.13, "beta": 82.87, "gamma": 84.42}, "sites": [["Ni", "1a", 0, 0, 0], ["Cu", "2i", 0.2564, 0.9134, 0.5827], ["Zn", "1h", 0.5, 0.5, 0.5], ["Zn", "2i", 0.0051, 0.6845, 0.3285], ["Zn", "2i", 0.2337, 0.2378, 0.2549], ["Zn", "2i", 0.2498, 0.5974, 0.9159], ["Zn", "2i", 0.4871, 0.1585, 0.8333]]}}, "values": {"formation_energy_eV_per_atom": -0.085, "energy_above_hull_meV_per_atom": 62, "cohesive_energy_eV_per_atom": 2.23, "band_gap_eV": 0.0, "states_at_fermi_level_per_eV_per_atom": 0.24, "unenhanced_sommerfeld_coefficient_mJ_per_K2_per_mol_of_atoms": 0.57, "density_g_per_cm3": 8.28, "volume_Å3_per_atom": 12.95, "magnetic_order": "none", "dimensions_of_bonding": 3, "is_polar": false, "nearest_neighbours_Å": {"Zn–Zn": 2.56, "Cu–Zn": 2.59, "Ni–Zn": 2.6}, "neighbours": {"Ni": "12 Zn at 2.60 to 2.66 Å [cuboctahedron]", "Cu": "10 Zn at 2.59 to 2.68 Å and 2 Cu at 2.62 and 2.67 Å [cuboctahedron]", "Zn1": "4 Cu (2 at 2.62 and 2 at 2.65 Å) and 8 Zn at 2.63 to 2.67 Å [cuboctahedron]", "Zn2 and Zn3": "8 Zn at 2.57 to 2.74 Å, 1 Ni at 2.61 Å and 3 Cu at 2.59 to 2.68 Å [cuboctahedron]", "Zn4 and Zn5": "9 Zn at 2.56 to 2.74 Å, 2 Ni at 2.60 to 2.66 Å and 1 Cu at 2.62 Å [cuboctahedron]"}, "shortest_distances_of_other_pairs_Å": {"Ni–Cu": 3.68}, "lowest_mixture_of_other_formulas": [{"formula": "Ni2Zn11", "space_group": "I-43m", "share_of_atoms": 0.542, "formation_energy_eV_per_atom": -0.168, "structure_is_from": "the Materials Project"}, {"formula": "Cu5Zn8", "space_group": "I-43m", "share_of_atoms": 0.292, "formation_energy_eV_per_atom": -0.126, "structure_is_from": "the Materials Project"}, {"formula": "Cu17Zn35", "space_group": "P1", "share_of_atoms": 0.167, "formation_energy_eV_per_atom": -0.115, "structure_is_from": "the Materials Project"}], "energy_above_that_mixture_meV_per_atom": 62}, "notes_on_the_results": {"notes": ["The crystal's relaxation moved far from the starting structure.", "No lower state came from starting with parallel or opposed spins."]}, "run_times": {"relaxation_and_ground_state": ["The learned potential PET-OMat, first guess at the structure, which DFT may not use (12 atoms): 7 s on 4 vCPUs (AMD EPYC).", "r²SCAN single point (12 atoms, 60 k-points, spin-polarised): 22 s on 4 vCPUs (AMD EPYC).", "r²SCAN single point, 13 runs: from 8 s (12 atoms, 224 k-points, light settings) to 36 s (24 atoms, 112 k-points, spin-polarised, light settings) on 16 vCPUs, summing to 4.4 min.", "r²SCAN relaxation, 4 runs (12 atoms): from 21 s (280 k-points, 6 steps) to 51 s (240 k-points, 15 steps) on 16 vCPUs (AMD EPYC), summing to 2.5 min.", "r²SCAN single point with band energies (12 atoms, 320 k-points, bands at 763 k-points): 25 s on 16 vCPUs (AMD EPYC).", "Together these used 2.0 vCPU-hours."]}}